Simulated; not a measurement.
{"fragment": "ring-C6", "formula": "C6", "abbreviations": {"ring-C6": "a ring of bare carbon atoms, C6"}, "face": "Al₃Sc(111)", "about": "Part of a survey of atoms and small clusters of C, B, Si and P, some with N or O, which a precursor or co-reactant might leave in the thermal atomic layer deposition of Al3Sc on itself. The slab was cut from the crystal at rev-vdW-DF2's lattice (a = 4.094 Å), and is 7.3 Å thick, with its lowest 50% of atoms held and Al and Sc outermost. In rev-vdW-DF2 it had the lowest surface energy of 9 endings of 5 low-index faces that aren't polar, each in its smallest cell, at chemical potentials midway between those of the film's equilibria with its two neighbouring solids. In rev-vdW-DF2's tests of this slab with Cl, CO and an adatom, a finer k-mesh than the energies' moved an energy of adsorption by up to 0.03 eV (2.3%), a wider cell (where the site was the same) by 0.04 eV (2.8%), and more held layers by 0.11 eV (7.6%), where the percentages are of those energies' mean size.", "method": "Plane-wave PAW DFT. rev-vdW-DF2 made the structures and vibrations, from starts that learned potentials proposed, and r²SCAN+rVV10, optB88-vdW and RPBE are single points on those structures. optB88-vdW is close kin to rev-vdW-DF2, so their agreement shows little, and RPBE has no dispersion, so it binds large fragments too weakly. A star marks what is adsorbed. Each fragment is alone in its cell on a clean face, where a film that grows is crowded and rough. Energies are electronic, with no zero-point energy unless they say so. The slab is Al48Sc16, with its lowest 32 atoms held, in a cell of 1.16 nm² by 22.5 Å, with a dipole correction. Its k-mesh is 2×2 shifted for structures and 3×3 shifted for energies, which are extrapolated from a Gaussian smearing of 0.2 eV. Each energy had a search for lower electronic states. rev-vdW-DF2's also tested for a magnet, and the other methods have spin only where it found one. Free molecules and solids were relaxed in rev-vdW-DF2 too, in cells and meshes of their own, and each method has one cutoff for them and the slab. Atoms count as bonded within 1.22 times the sum of their covalent radii plus 0.1 Å, and hollows of different stacking aren't told apart. Wavenumbers are with the slab held still, so by the reduced mass the stretch of a bond to one of its atoms is too low, by up to about half where that atom is much the lighter.", "search": "The learned potential PET-MAD relaxed 112 starts, which were made by docking it at random sites. It then tried 96 changes to the lowest. Another learned potential relaxed 144 more starts. DFT relaxed 2 of the proposed structures.", "known_errors": ["Against 9 binding energies of H, O and small molecules on Ru, Rh and Ir, derived from measurements, the mean absolute error was 0.33 eV (29% of the mean size) in rev-vdW-DF2, 0.49 (43%) in r²SCAN+rVV10, 0.33 (29%) in optB88-vdW and 0.29 (25%) in RPBE. In rev-vdW-DF2, all of them were too strong. RPBE's error is mostly that of NH₃ and two alkanes, which it binds too weakly or not at all. In rev-vdW-DF2, 7 differences between them of over 0.2 eV (0.61 on average) were 25% off, and 100% had the right sign. So rev-vdW-DF2 missed our pass mark (0.2 eV and 25%, with differences under 50% off and 85% right in sign). Trends between faces are barely tested. No measured case had a halogen, a precursor or a large ligand, or was on Mo or a compound.", "No measured case had B, Si, P, a bare cluster or a C–C scission, and the error in an energy of formation grows with each atom.", "A random 75 early fragments were searched again, about three times as hard and from another seed. In rev-vdW-DF2 that found a state over 0.1 eV lower (3% of a mean formation energy) in 6 of them, by at most 0.8 eV. The larger ones among them had had about 50 to 65 starts on PET-MAD, where later ones have 112."], "first_starts_that_became_something_else_on_PET-MAD": {"chain-C6*": 1, "[C]1[C]2[C][C]23[C][C]13*": 1}, "formation_energy_eV": {"reaction": "6 CH4(g) → ring-C6* + 12 H2(g)", "rev-vdW-DF2": 9.37, "r²SCAN+rVV10": 10.58, "optB88-vdW": 9.18, "RPBE": 11.33, "range": "2.15 eV, 21% of their mean size (1.40 eV without RPBE)", "signs": "agree"}, "formation_energy_per_atom_eV": {"rev-vdW-DF2": 1.56, "r²SCAN+rVV10": 1.76, "optB88-vdW": 1.53, "RPBE": 1.89}, "in_rev-vdW-DF2": {"bonded": "C to 1 Al and 1 Sc (×6)", "bonds_to_the_slab_Å": {"C1–Al(s)": [2.01], "C1–Sc(s)": [2.35], "C2–Al(s)": [2.02], "C2–Sc(s)": [2.34], "C3–Al(s)": [2.02], "C3–Sc(s)": [2.34], "C4–Al(s)": [2.01], "C4–Sc(s)": [2.35], "C5–Al(s)": [2.01], "C5–Sc(s)": [2.34], "C6–Al(s)": [2.01], "C6–Sc(s)": [2.34]}, "own_bonds_Å": {"C1–C2": 1.44, "C2–C3": 1.44, "C3–C4": 1.44, "C4–C5": 1.44, "C1–C6": 1.44, "C5–C6": 1.44}, "bader_charge_e": -4.54, "bader_charges_e": {"C1": -0.76, "C2": -0.76, "C3": -0.76, "C4": -0.76, "C5": -0.76, "C6": -0.76}, "work_function_eV": {"clean": 4.43, "with_it": 4.79}, "d_band_centre_of_the_bonded_atoms_when_clean_eV": 1.95, "largest_move_of_a_slab_atom_Å": 0.29, "wavenumbers_cm-1": "272 316 319 375 441 441 518 521 678 679 739 924 945 1047 1052 1161 1166 1174", "poses_and_their_eV_above_it_on_the_structures_mesh": [["C to 1 Al and 1 Sc (×6)", 0.0], ["C to 1 Al and 1 Sc (×2); C to 2 Al (×2); C to 2 Al and 1 Sc (×2)", 2.74]], "structure_Å": "C1 0.00 0.00 1.37; C2 -1.44 0.00 1.36; C3 -2.16 -1.25 1.36; C4 -1.44 -2.50 1.37; C5 0.00 -2.49 1.36; C6 0.72 -1.25 1.36; Sc(s) -0.72 -1.25 -0.49; Al(s) 0.81 1.40 0.16; Al(s) -2.24 1.39 0.13; Al(s) -3.76 -1.25 0.13; Al(s) -2.24 -3.89 0.16; Al(s) 0.80 -3.89 0.15; Al(s) 2.33 -1.24 0.15"}, "run_times": ["a search for a fragment's poses with the learned potential PET-MAD (70 atoms): 385 s on 16 vCPUs (AMD EPYC).", "relaxations with a learned potential, and not DFT (70 atoms): 21 s on one shared H100.", "rev-vdW-DF2 relaxation of a slab, 3 runs (64 to 70 atoms): 17 to 150 s each on 16 vCPUs (AMD EPYC, Intel Xeon).", "rev-vdW-DF2 single point on a slab, with a search for lower electronic states, 3 runs (64 to 70 atoms): 12 to 139 s each on 16 vCPUs (AMD EPYC).", "r²SCAN+rVV10 single point on a slab, with a search for lower electronic states, 2 runs (64 to 70 atoms): 62 to 69 s each on 16 vCPUs (AMD EPYC, Intel Xeon).", "optB88-vdW single point on a slab, with a search for lower electronic states, 2 runs (64 to 70 atoms): 28 to 29 s each on 16 vCPUs (AMD EPYC).", "RPBE single point on a slab, with a search for lower electronic states, 2 runs (64 to 70 atoms): 17 to 25 s each on 16 vCPUs (AMD EPYC).", "rev-vdW-DF2 force constants of an adsorbate by finite differences in the DFT code (70 atoms): 304 s on 16 vCPUs (AMD EPYC)."]}